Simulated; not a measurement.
{"formula": "Tb3CrSe6", "space_group": "Pnnm", "property": "orbital make-up of the electronic states", "method": {"name": "r²SCAN, with Löwdin's projections of the states", "program": "our DFT code", "known_error": "In our tests on 61 crystals, our DFT code and VASP agreed within 0.05 eV on a centre and 1 point on a share nine times in ten, but another choice of orbitals often changes a share by 10 to 60% of itself, and typically moves a centre by 0.1 eV, or by 0.3 for an early metal's d and 0.7 for a metal's p."}, "notes": ["Our DFT code projects the states on free atoms' orbitals, made orthogonal by Löwdin's method, and our own script averages over energy, so counts and shares are approximate.", "A shell's centre is the mean energy of the middle 80% of its filled states, over all its element's atoms, and its marks are the means around their 10% and 90% points. Its count includes its share of the bonds, so a formally empty shell has one too.", "Energies are from the valence-band top, and states are counted down to −17 eV. A shell may have gaps between its marks, so its centre is a mean and needn't be a level. Weight in a distant band can pull a mark far out, and the centre too.", "The shares of the highest filled and the lowest empty state are means over any states that are degenerate with them. Those within 0.3 eV can differ, since a flatter band nearby can outweigh that state.", "The rest of the states lies in shells that aren't named, such as most elements' outer s, or in no orbital, as between the atoms. Most metals' empty p shells aren't projected on, so their neighbours' counts and shares take in part of that weight.", "The d shell of Tb is wide enough to take in part of the neighbours' states, so its weight in the filled states can be too high.", "These states are calculated without spin–orbit coupling, which would split Se 4p.", "The remaining notes are on the crystal's structure and ground state.", "Tb is calculated as trivalent, with its 4f electrons held in the core, so their moment and levels are left out. Its PAW file is pslibrary's, regenerated with an added f projector that was set by agreement with VASP.", "r²SCAN can choose the wrong magnetic order, or give one to a crystal that really has none."], "caution": "The crystal's structure or ground state is in some doubt; see the notes after the results.", "values": {"filled_shells": {"Tb 5d": {"electrons_per_atom": 1.9, "centre_eV": null, "lower_mark_eV": null, "upper_mark_eV": -1.3}, "Cr 3d": {"electrons_per_atom": 4.7, "centre_eV": -2.27, "lower_mark_eV": -4.5, "upper_mark_eV": -1.1}, "Se 4p": {"electrons_per_atom": 4.6, "centre_eV": -2.75, "lower_mark_eV": -4.6, "upper_mark_eV": -1.0}}, "shares_within_0.3_eV_of_the_valence_band_top_percent": {"Se 4p": 89, "Tb 5d": 5, "Cr 3d": 3, "the rest": 3}, "shares_within_0.3_eV_of_the_conduction_band_bottom_percent": {"Tb 5d": 72, "Cr 3d": 12, "Se 4p": 10, "the rest": 6}, "shares_of_the_highest_filled_state_percent": {"Se 4p": 93, "Tb 5d": 4, "the rest": 4}, "shares_of_the_lowest_empty_state_percent": {"Tb 5d": 76, "Cr 3d": 11, "Se 4p": 6, "the rest": 7}, "other_spins_edge_below_the_valence_band_top_eV": 0.04, "other_spins_edge_above_the_conduction_band_bottom_eV": 0.25, "top_and_bottom_have_opposite_spins": true}, "structure": {"cell": {"a": 13.946, "b": 16.793, "c": 3.937}, "sites": [["Tb", "4g", 0.2435, 0.0974, 0], ["Tb", "4g", 0.3185, 0.8521, 0], ["Tb", "4g", 0.4501, 0.2778, 0], ["Cr", "2a", 0, 0, 0], ["Cr", "2c", 0, 0.5, 0], ["Se", "4g", 0.1043, 0.2459, 0], ["Se", "4g", 0.1199, 0.8908, 0], ["Se", "4g", 0.181, 0.4797, 0], ["Se", "4g", 0.1889, 0.7101, 0], ["Se", "4g", 0.4177, 0.5765, 0], ["Se", "4g", 0.478, 0.098, 0]], "relaxed_in": "r²SCAN", "starting_structure": "a measured one from the Crystallography Open Database"}, "ground_state": {"method": "r²SCAN", "program": "our DFT code", "energy_above_hull_meV_per_atom": 6, "magnetic_order_without_4f_moments": "ferromagnetic", "kind_of_order_is_decided_in_this_method": false}, "notes_on_the_results": {"notes": ["Part of Tb 5d lies far down, among the s bands, which pull its lower mark down to −11.7 eV, and can pull its centre too, which comes out at −3.69 eV, so neither is given as a value.", "The remaining notes are on the crystal's structure and ground state.", "The magnetic order is undecided, since the lowest states are too close to rank with confidence.", "The gap depends on the order: in r²SCAN and on the same k-points, another state, with opposed spins and no net moment, has a gap that is 0.09 eV wider.", "Without a U, the gap in r²SCAN of a compound with moments on an open d shell can be several times too narrow."]}, "run_times": {"this_property": ["Our DFT code, r²SCAN single point with density of states (40 atoms, 72 k-points, 224-point k-mesh for the density of states, spin-polarised): 6.4 min on 16 vCPUs (AMD EPYC)."]}}